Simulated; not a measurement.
{"material": "amorphous Al₀.₉Ta₀.₁O₁.₁₆N₀.₂₉ on monolayer WS₂", "family": "amorphous insulators on monolayer channels", "design": {"channel": "WS2", "host": "Al", "guest": "Ta", "share": 0.1, "nitrogen": 0.2}, "what": "one periodic stack of amorphous Al₀.₉Ta₀.₁O₁.₁₆N₀.₂₉ and monolayer WS₂, with two interfaces", "formula": "Al51Ta6W12H8N17O70S24", "method": "A stack is periodic, with one perfect trigonal prismatic sheet of 12 formula units between the two faces of a film of the insulator. The film was melted and quenched alone by the learned potential PET-MAD, with every mass set to 25 u, and four hydrogens on each face, which extra anions balance (two H₂O in an oxide). Restraints kept it within 21 Å, the anions apart, and each hydrogen on an anion near its face. That potential, with D3's dispersion, laid the sheet on the film and set the stack's height. Then r²SCAN+rVV10 relaxed its atoms for up to about eight steps at Γ, and r²SCAN at one other k-point lined up the sheet and the film's middle by the potentials at their atoms. The insulator's edges are medians over 6 cells of the glass alone, which PET-MAD quenched and r²SCAN relaxed. They are from PBE0 with 1/ε∞ of exact exchange, in one snapshot of PET-MAD's zero-point and 300 K vibrations. The sheet is cut from the 2H crystal, as r²SCAN+rVV10 relaxes that. Its edges are the free sheet's in HSE06, each moved as spin–orbit coupling moves r²SCAN's. The code is our DFT code, but for the crystal, the spin–orbit shifts and the glass's ε∞, which are VASP's.", "check_against_measurements": {"summary": "This method failed its check, against 20 barriers for holes by photoemission on MoS₂ and WS₂ of one or more layers. A change of insulator was 1.31 eV off (root mean square), where 0.5 was allowed and predicting no change gives 1.28. The values were 1.0 eV off, and the worst, one each of TiO₂ and ZnO, 2.5 eV. Three changes of channel on silica were 0.95 eV off, against 0.57. Six conduction edges by internal photoemission were from 0.4 eV too low to 1.4 eV too high. These figures are from before hydrogen was tethered to the anions in the melt. The channel's gap, which the barrier for electrons subtracts, is unchecked, as are the density, the permittivity and the bonds.", "properties": {}}, "caveats": ["The barriers rest on the dipoles of the film's faces, which the potential and the assumed amount of hydrogen set, and the standard errors leave that out. The potential feels no long-range field, and nothing keeps a film unpolarised. So a stack's barriers are for the film's middle, between faces whose own can differ by 2 eV. An insulator that is grown on a sheet may meet it quite differently, and its screening of the sheet's gap isn't included.", "A stack has a gap if r²SCAN gives it over 0.3 eV at its one k-point. The others are averaged in, and the mean is unsound if they are the majority.", "By our own rule, a cell is partly crystallised if its cations' strongest Bragg peak is over half a perfect crystal's. Glassy ones have 0.15 to 0.4 of it, and some lie between.", "The hybrid's gaps of these glasses can miss those of real films by about 2 eV either way. Silica's is 9.9 eV against a measured 8.9 (Afanas'ev and Stesmans, 2000).", "The quick quench leaves defects in some films, such as molecules of water, or silicon with under four anions."], "against_photoemission": "This very pair wasn't compared. In the check's Al₂O₃ on monolayer WS₂, the barrier for holes is 0.32 eV above one group's measured value. Nitrogen moves the valence edge, and this design may miss by another amount.", "this_stack": {"electron_barrier_ev": 1.409, "hole_barrier_ev": 2.353, "r2scan_gap_at_one_k_point_ev": 2.14}, "mean_of_all_stacks": {"electron_barrier_ev": 1.602, "hole_barrier_ev": 2.16, "percent_with_a_gap": 100.0}, "partly_crystallised": false, "strongest_bragg_peak_of_the_cations": 0.277, "closest_pair_across_without_hydrogen": {"atoms": "S–O", "angstrom": 2.77}, "hydrogens_on_no_anion": 0, "oxygens_with_two_or_more_hydrogens": 1, "quench_ps": 14.1, "structure_from_learned_potential": {"lattice_angstrom": [[10.97, 0.0, 0.0], [-5.485, 9.5, 0.0], [0.0, 0.0, 26.136]], "sites_fractional": [["W", 0.1641, 0.6589, 0.0591], ["S", 0.8316, 0.3265, 0.999], ["S", 0.8293, 0.3251, 0.1183], ["W", 0.3308, 0.9917, 0.0576], ["S", 0.9976, 0.6607, 0.9997], ["S", 0.9981, 0.6596, 0.1186], ["W", 0.165, 0.1595, 0.0586], ["S", 0.8322, 0.8262, 0.9986], ["S", 0.8304, 0.825, 0.1181], ["W", 0.3313, 0.4916, 0.0584], ["S", 0.9982, 0.159, 0.9991], ["S", 0.9979, 0.1588, 0.1186], ["W", 0.4979, 0.8248, 0.0576], ["S", 0.1637, 0.4917, 0.9998], ["S", 0.1649, 0.4925, 0.1186], ["W", 0.4975, 0.3252, 0.0577], ["S", 0.1645, 0.9927, 0.9985], ["S", 0.1662, 0.9933, 0.1181], ["W", 0.6645, 0.6589, 0.0577], ["S", 0.3308, 0.3254, 0.9982], ["S", 0.3327, 0.326, 0.1181], ["W", 0.8315, 0.9925, 0.0585], ["S", 0.4972, 0.6573, 0.9979], ["S", 0.4983, 0.6593, 0.1176], ["W", 0.6646, 0.1586, 0.0579], ["S", 0.3296, 0.824, 0.9986], ["S", 0.3324, 0.8264, 0.1179], ["W", 0.8311, 0.4927, 0.0587], ["S", 0.4982, 0.1585, 0.9977], ["S", 0.497, 0.1573, 0.1165], ["W", 0.9983, 0.8267, 0.0588], ["S", 0.6649, 0.4922, 0.9983], ["S", 0.6635, 0.4925, 0.1174], ["W", 0.9971, 0.325, 0.0591], ["S", 0.6654, 0.9923, 0.9983], ["S", 0.6635, 0.9919, 0.1177], ["Ta", 0.5559, 0.451, 0.3776], ["Al", 0.8521, 0.1468, 0.5056], ["Al", 0.8233, 0.2173, 0.8354], ["Al", 0.4673, 0.7712, 0.5595], ["O", 0.1927, 0.7978, 0.7211], ["O", 0.1136, 0.8274, 0.5365], ["O", 0.3337, 0.5945, 0.5774], ["O", 0.7628, 0.7886, 0.6431], ["Al", 0.4805, 0.1237, 0.4144], ["Ta", 0.3327, 0.9875, 0.5371], ["Al", 0.3305, 0.5188, 0.6382], ["Al", 0.5057, 0.7211, 0.7362], ["O", 0.1301, 0.9235, 0.7887], ["O", 0.2637, 0.1869, 0.8455], ["Al", 0.5288, 0.256, 0.2751], ["O", 0.9663, 0.7131, 0.6255], ["O", 0.337, 0.1284, 0.289], ["O", 0.2698, 0.8662, 0.6178], ["N", 0.2794, 0.6518, 0.353], ["O", 0.5183, 0.6857, 0.5122], ["O", 0.6599, 0.4082, 0.7724], ["N", 0.8487, 0.8642, 0.3182], ["Al", 0.4778, 0.9158, 0.8474], ["Al", 0.2891, 0.1938, 0.3437], ["Ta", 0.5104, 0.3463, 0.5928], ["Al", 0.1112, 0.7196, 0.592], ["Al", 0.7509, 0.3819, 0.4849], ["Al", 0.177, 0.9639, 0.4343], ["Al", 0.1992, 0.0101, 0.8474], ["O", 0.9437, 0.8191, 0.715], ["N", 0.3728, 0.6573, 0.6863], ["O", 0.6101, 0.1758, 0.3048], ["O", 0.2848, 0.5412, 0.8744], ["O", 0.8238, 0.0696, 0.6452], ["O", 0.5524, 0.4228, 0.2981], ["Al", 0.5589, 0.0082, 0.3263], ["Al", 0.8373, 0.491, 0.7814], ["Al", 0.7487, 0.1062, 0.4157], ["Al", 0.552, 0.4753, 0.7687], ["O", 0.1184, 0.3522, 0.5319], ["N", 0.3968, 0.9706, 0.3706], ["O", 0.4039, 0.5994, 0.2569], ["O", 0.9929, 0.3252, 0.7095], ["O", 0.1197, 0.8375, 0.3007], ["N", 0.4537, 0.1397, 0.5817], ["Al", 0.1788, 0.2486, 0.5659], ["O", 0.8178, 0.8753, 0.7991], ["Ta", 0.4759, 0.6662, 0.8655], ["Al", 0.7955, 0.9327, 0.5957], ["N", 0.8648, 0.5903, 0.4726], ["O", 0.064, 0.3582, 0.3607], ["O", 0.6911, 0.5048, 0.5991], ["O", 0.4465, 0.2413, 0.379], ["O", 0.6499, 0.0578, 0.8326], ["N", 0.6688, 0.8943, 0.721], ["N", 0.4157, 0.8877, 0.275], ["Al", 0.1044, 0.4769, 0.8433], ["O", 0.2637, 0.4815, 0.4487], ["Al", 0.3886, 0.0546, 0.6471], ["O", 0.0743, 0.586, 0.5447], ["O", 0.7266, 0.7867, 0.4308], ["O", 0.0334, 0.9039, 0.8813], ["O", 0.8452, 0.8164, 0.555], ["O", 0.5524, 0.2843, 0.2104], ["O", 0.9268, 0.2105, 0.4435], ["O", 0.185, 0.8, 0.4403], ["Al", 0.803, 0.6848, 0.6032], ["Al", 0.9916, 0.4635, 0.6772], ["Al", 0.9826, 0.2299, 0.6517], ["O", 0.7015, 0.0023, 0.4765], ["O", 0.1564, 0.0792, 0.56], ["O", 0.4797, 0.4313, 0.4437], ["N", 0.347, 0.0965, 0.4686], ["Al", 0.6015, 0.8181, 0.4644], ["O", 0.8429, 0.3068, 0.5207], ["Al", 0.7128, 0.9607, 0.7868], ["N", 0.1729, 0.3016, 0.6346], ["Ta", 0.2843, 0.2496, 0.6859], ["O", 0.8702, 0.1317, 0.7888], ["O", 0.3231, 0.9293, 0.8384], ["O", 0.9722, 0.5568, 0.336], ["Al", 0.914, 0.5693, 0.398], ["O", 0.945, 0.7486, 0.3891], ["Al", 0.0161, 0.7134, 0.6913], ["Al", 0.0072, 0.8764, 0.3403], ["O", 0.4344, 0.4369, 0.6434], ["O", 0.4688, 0.4947, 0.826], ["Al", 0.4456, 0.5062, 0.2975], ["O", 0.9486, 0.3602, 0.62], ["O", 0.4842, 0.8224, 0.9008], ["O", 0.3723, 0.3512, 0.7484], ["N", 0.5407, 0.6209, 0.3578], ["O", 0.4471, 0.7609, 0.4289], ["O", 0.8927, 0.6271, 0.2354], ["O", 0.5956, 0.344, 0.5165], ["O", 0.9181, 0.5409, 0.7176], ["Al", 0.3206, 0.7966, 0.4004], ["N", 0.4099, 0.8778, 0.5263], ["Al", 0.3287, 0.6916, 0.282], ["Al", 0.6348, 0.9646, 0.6633], ["N", 0.3679, 0.3571, 0.5424], ["O", 0.4591, 0.2428, 0.6634], ["Al", 0.3417, 0.5066, 0.5151], ["Al", 0.2988, 0.3404, 0.815], ["Al", 0.1052, 0.5113, 0.331], ["Al", 0.0222, 0.6561, 0.2778], ["Al", 0.4303, 0.2929, 0.4879], ["Al", 0.306, 0.9568, 0.3067], ["N", 0.9661, 0.2803, 0.885], ["N", 0.1029, 0.1487, 0.7259], ["Al", 0.1982, 0.8013, 0.7898], ["Al", 0.3775, 0.5937, 0.3953], ["O", 0.8728, 0.6434, 0.8189], ["O", 0.1509, 0.3634, 0.8029], ["O", 0.1542, 0.0313, 0.3728], ["O", 0.8943, 0.3892, 0.8133], ["Al", 0.0195, 0.9302, 0.5339], ["Al", 0.0581, 0.6583, 0.4846], ["O", 0.476, 0.9684, 0.6759], ["Al", 0.0747, 0.3817, 0.4262], ["O", 0.61, 0.8825, 0.6], ["Al", 0.0022, 0.4062, 0.5562], ["O", 0.9091, 0.075, 0.5525], ["O", 0.0293, 0.5171, 0.4364], ["Al", 0.0302, 0.2407, 0.7593], ["O", 0.6167, 0.6378, 0.7368], ["Al", 0.6997, 0.8185, 0.3618], ["O", 0.7294, 0.4734, 0.3872], ["O", 0.3221, 0.367, 0.3398], ["Al", 0.8607, 0.7498, 0.448], ["N", 0.4971, 0.7792, 0.8042], ["O", 0.6645, 0.2128, 0.4339], ["Al", 0.0967, 0.9822, 0.7307], ["Al", 0.3021, 0.7748, 0.6738], ["O", 0.6808, 0.7118, 0.8835], ["O", 0.0494, 0.5544, 0.901], ["O", 0.1429, 0.5959, 0.2658], ["Al", 0.7669, 0.7953, 0.711], ["Ta", 0.8556, 0.783, 0.8503], ["O", 0.0132, 0.9189, 0.4665], ["O", 0.1416, 0.6346, 0.8095], ["O", 0.1219, 0.6239, 0.6502], ["O", 0.2358, 0.0451, 0.6826], ["N", 0.677, 0.9762, 0.365], ["H", 0.641, 0.3631, 0.2003], ["H", 0.8322, 0.664, 0.2439], ["H", 0.8531, 0.9384, 0.2938], ["H", 0.4496, 0.9212, 0.2386], ["H", 0.0089, 0.2181, 0.8912], ["H", 0.0818, 0.6509, 0.8913], ["H", 0.942, 0.3005, 0.9204], ["H", 0.1013, 0.5571, 0.9317]]}, "structure_after_r2scan": {"lattice_angstrom": [[10.97, 0.0, 0.0], [-5.485, 9.5, 0.0], [0.0, 0.0, 26.136]], "sites_fractional": [["W", 0.1589, 0.6509, 0.0626], ["S", 0.8255, 0.3178, 0.0028], ["S", 0.8247, 0.3172, 0.1228], ["W", 0.3254, 0.9835, 0.0619], ["S", 0.9918, 0.6527, 0.0031], ["S", 0.9932, 0.6512, 0.1226], ["W", 0.1599, 0.1514, 0.0629], ["S", 0.8273, 0.8189, 0.0024], ["S", 0.825, 0.817, 0.1228], ["W", 0.3267, 0.484, 0.0625], ["S", 0.9928, 0.1506, 0.003], ["S", 0.9924, 0.1508, 0.1229], ["W", 0.4924, 0.8172, 0.0617], ["S", 0.1592, 0.4831, 0.0032], ["S", 0.1597, 0.4843, 0.1227], ["W", 0.4926, 0.3171, 0.0623], ["S", 0.1589, 0.9849, 0.0026], ["S", 0.1603, 0.9845, 0.1229], ["W", 0.6596, 0.6514, 0.0618], ["S", 0.3258, 0.3171, 0.0023], ["S", 0.3274, 0.3181, 0.1229], ["W", 0.8257, 0.9842, 0.0627], ["S", 0.4922, 0.6499, 0.0017], ["S", 0.4933, 0.6515, 0.122], ["W", 0.6585, 0.1503, 0.0624], ["S", 0.3246, 0.8165, 0.002], ["S", 0.3263, 0.8174, 0.1223], ["W", 0.8258, 0.4847, 0.0627], ["S", 0.4923, 0.1503, 0.0019], ["S", 0.4906, 0.1487, 0.1218], ["W", 0.9927, 0.8185, 0.063], ["S", 0.6595, 0.484, 0.002], ["S", 0.6587, 0.4854, 0.1218], ["W", 0.9919, 0.3172, 0.063], ["S", 0.66, 0.9846, 0.0022], ["S", 0.6579, 0.9834, 0.1224], ["Ta", 0.5562, 0.4517, 0.3766], ["Al", 0.8465, 0.1496, 0.5045], ["Al", 0.8255, 0.2182, 0.8349], ["Al", 0.4698, 0.7734, 0.5586], ["O", 0.193, 0.7997, 0.7207], ["O", 0.1179, 0.8314, 0.5357], ["O", 0.3358, 0.598, 0.5771], ["O", 0.7656, 0.7934, 0.6416], ["Al", 0.4819, 0.1258, 0.4122], ["Ta", 0.3355, 0.9889, 0.5347], ["Al", 0.3308, 0.5222, 0.638], ["Al", 0.5062, 0.7213, 0.7366], ["O", 0.1302, 0.9239, 0.7883], ["O", 0.262, 0.1879, 0.8439], ["Al", 0.5387, 0.2597, 0.2745], ["O", 0.9671, 0.7162, 0.624], ["O", 0.3435, 0.1305, 0.286], ["O", 0.2717, 0.8677, 0.617], ["N", 0.278, 0.6517, 0.3511], ["O", 0.5176, 0.6866, 0.5108], ["O", 0.6587, 0.4061, 0.7703], ["N", 0.8463, 0.859, 0.3159], ["Al", 0.4793, 0.9152, 0.8473], ["Al", 0.2917, 0.1947, 0.3402], ["Ta", 0.5106, 0.3507, 0.5918], ["Al", 0.1133, 0.7221, 0.5912], ["Al", 0.7529, 0.3888, 0.4837], ["Al", 0.1787, 0.9647, 0.4317], ["Al", 0.1993, 0.0108, 0.8469], ["O", 0.9437, 0.8201, 0.7143], ["N", 0.3743, 0.6605, 0.6861], ["O", 0.6141, 0.1776, 0.3067], ["O", 0.2856, 0.5377, 0.8744], ["O", 0.8229, 0.0706, 0.6464], ["O", 0.553, 0.423, 0.2969], ["Al", 0.56, 0.0078, 0.3252], ["Al", 0.8361, 0.4908, 0.7805], ["Al", 0.749, 0.1065, 0.4139], ["Al", 0.5531, 0.476, 0.767], ["O", 0.1263, 0.3627, 0.5315], ["N", 0.396, 0.9708, 0.3689], ["O", 0.4033, 0.5986, 0.2555], ["O", 0.9924, 0.3261, 0.708], ["O", 0.1204, 0.8392, 0.2984], ["N", 0.4501, 0.1425, 0.5799], ["Al", 0.179, 0.2529, 0.5655], ["O", 0.82, 0.8792, 0.8022], ["Ta", 0.477, 0.6651, 0.8658], ["Al", 0.7977, 0.9398, 0.5949], ["N", 0.8667, 0.5958, 0.4718], ["O", 0.0608, 0.3586, 0.359], ["O", 0.6915, 0.5106, 0.5973], ["O", 0.4466, 0.2424, 0.3767], ["O", 0.6529, 0.0574, 0.8335], ["N", 0.6695, 0.8942, 0.7215], ["N", 0.418, 0.8886, 0.2734], ["Al", 0.1054, 0.4773, 0.8427], ["O", 0.2615, 0.4808, 0.4468], ["Al", 0.3889, 0.0563, 0.6454], ["O", 0.0772, 0.5901, 0.5434], ["O", 0.7272, 0.7866, 0.4291], ["O", 0.0354, 0.902, 0.8816], ["O", 0.8496, 0.826, 0.5537], ["O", 0.5935, 0.3004, 0.2117], ["O", 0.9262, 0.2121, 0.4428], ["O", 0.1868, 0.8009, 0.4396], ["Al", 0.8053, 0.6907, 0.6011], ["Al", 0.9915, 0.4649, 0.6763], ["Al", 0.9807, 0.232, 0.6495], ["O", 0.7014, 0.0019, 0.475], ["O", 0.1515, 0.0829, 0.5598], ["O", 0.4777, 0.4301, 0.4422], ["N", 0.3482, 0.0989, 0.4668], ["Al", 0.6011, 0.818, 0.4624], ["O", 0.8446, 0.3133, 0.519], ["Al", 0.715, 0.9618, 0.7872], ["N", 0.1732, 0.3062, 0.6342], ["Ta", 0.2844, 0.2508, 0.6847], ["O", 0.8717, 0.1342, 0.7875], ["O", 0.3244, 0.93, 0.8378], ["O", 0.9707, 0.5584, 0.3342], ["Al", 0.915, 0.5721, 0.3964], ["O", 0.9495, 0.7529, 0.3881], ["Al", 0.0166, 0.7146, 0.6901], ["Al", 0.0078, 0.8779, 0.3381], ["O", 0.4348, 0.4395, 0.6423], ["O", 0.4704, 0.4962, 0.8243], ["Al", 0.4448, 0.5053, 0.296], ["O", 0.9486, 0.3636, 0.6185], ["O", 0.4823, 0.8194, 0.9008], ["O", 0.3731, 0.3547, 0.7469], ["N", 0.5384, 0.6195, 0.3564], ["O", 0.4457, 0.7597, 0.4272], ["O", 0.8877, 0.6283, 0.2351], ["O", 0.5961, 0.3469, 0.5151], ["O", 0.9187, 0.5422, 0.7169], ["Al", 0.3206, 0.7968, 0.3985], ["N", 0.4132, 0.8808, 0.5248], ["Al", 0.328, 0.6913, 0.2802], ["Al", 0.6342, 0.9639, 0.6636], ["N", 0.3684, 0.3594, 0.5418], ["O", 0.4594, 0.2449, 0.662], ["Al", 0.3366, 0.5066, 0.5144], ["Al", 0.2993, 0.3429, 0.8137], ["Al", 0.1028, 0.5112, 0.3289], ["Al", 0.0214, 0.6574, 0.2759], ["Al", 0.4301, 0.2942, 0.4871], ["Al", 0.3073, 0.9573, 0.3043], ["N", 0.9719, 0.2839, 0.884], ["N", 0.1058, 0.1499, 0.7251], ["Al", 0.1989, 0.8022, 0.7895], ["Al", 0.3755, 0.5928, 0.3937], ["O", 0.8694, 0.6433, 0.8176], ["O", 0.1522, 0.3664, 0.8009], ["O", 0.1557, 0.0334, 0.3702], ["O", 0.8938, 0.3905, 0.8132], ["Al", 0.0247, 0.9314, 0.5325], ["Al", 0.0592, 0.6595, 0.4832], ["O", 0.4773, 0.9718, 0.6751], ["Al", 0.0727, 0.3824, 0.4243], ["O", 0.611, 0.8841, 0.5995], ["Al", 0.0037, 0.41, 0.5548], ["O", 0.9059, 0.0895, 0.5541], ["O", 0.027, 0.5175, 0.4348], ["Al", 0.0311, 0.2424, 0.7576], ["O", 0.6186, 0.6385, 0.7353], ["Al", 0.6991, 0.8173, 0.3599], ["O", 0.7298, 0.4746, 0.3871], ["O", 0.3194, 0.3653, 0.3369], ["Al", 0.8637, 0.7545, 0.4467], ["N", 0.4996, 0.7797, 0.8047], ["O", 0.6645, 0.2123, 0.4321], ["Al", 0.0986, 0.9825, 0.7298], ["Al", 0.3034, 0.7779, 0.6735], ["O", 0.6798, 0.7086, 0.8847], ["O", 0.0548, 0.5571, 0.9014], ["O", 0.1418, 0.5968, 0.2639], ["Al", 0.767, 0.7962, 0.7091], ["Ta", 0.8557, 0.7821, 0.8515], ["O", 0.0171, 0.9228, 0.4652], ["O", 0.1427, 0.6357, 0.8095], ["O", 0.1213, 0.6264, 0.6498], ["O", 0.2359, 0.0462, 0.681], ["N", 0.6764, 0.974, 0.364], ["H", 0.678, 0.3914, 0.2104], ["H", 0.834, 0.6728, 0.2442], ["H", 0.849, 0.9288, 0.2897], ["H", 0.4519, 0.9206, 0.237], ["H", 0.0152, 0.2221, 0.8902], ["H", 0.0834, 0.6521, 0.8905], ["H", 0.9489, 0.3058, 0.9193], ["H", 0.1135, 0.5649, 0.9306]]}, "definitions": "The barrier for holes is the channel's valence edge less the insulator's, and that for electrons is the insulator's conduction edge less the channel's. By our own rule, the glass's valence edge passes over one filled level for every 20 anions, which in oxides usually puts it 0.2 to 0.7 eV under the highest, and with nitrogen can put it further. Its conduction edge passes over up to as many empty levels that are spread over fewer than ten atoms.", "run_times": ["r²SCAN and HSE06 on the channel in our DFT code, 2 runs (3 to 12 atoms): 22 to 28 s each on 16 vCPUs (AMD EPYC, Intel Xeon).", "melt, quench and vibrations of the glass with PET-MAD, 6 runs (123 atoms): 2,243 to 3,190 s each on 4 vCPUs (AMD EPYC).", "r²SCAN relaxation of the glass in our DFT code, 6 runs (123 atoms): 158 to 555 s each on 16 vCPUs (AMD EPYC).", "levels of the glass in our DFT code, once with HSE06 and twice with dielectric-dependent PBE0, 6 runs (123 atoms): 142 to 450 s each on 16 vCPUs (AMD EPYC, Intel Xeon).", "melt and quench of the film with PET-MAD, 16 runs (152 atoms): 901 to 2,633 s each on 4 vCPUs (AMD EPYC, Intel Xeon).", "relaxation of the sheet on the film with PET-MAD and D3, 16 runs (188 atoms): 543 to 1,011 s each on 4 vCPUs (AMD EPYC).", "r²SCAN+rVV10 relaxation of the stack in our DFT code, 16 runs (188 atoms): 51 to 199 s each on 16 vCPUs (AMD EPYC, Intel Xeon)."]}